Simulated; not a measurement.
{"formula": "Mg2CoIn3", "space_group": "P6_3/mmc", "property": "altermagnetism and spin splitting", "method": {"name": "r²SCAN", "program": "dft", "known_error": "Its classing of a given order agreed with a second analysis for all 137 antiferromagnets in our tests, so it is as sure as the calculated order and structure."}, "notes": ["The remaining notes are on the crystal's structure and ground state.", "r²SCAN puts the magnetic metals Cr, Fe and Co too low in energy beside many of their compounds, so one that has been made can seem unstable, most of all where that element is among its competing phases.", "r²SCAN can give a metal moments that are too large, or that the real one lacks, and can choose the wrong order."], "caution": "The crystal's structure or ground state is in some doubt; see the notes after the results.", "values": {"is_altermagnet": false, "largest_spin_moment_within_a_sphere_μB": 1.28, "best_other_order_less_best_altermagnet_meV_per_magnetic_atom": -8.2}, "structure": {"cell": {"a": 5.872, "c": 8.368}, "sites": [["Mg", "4f", "1/3", "2/3", 0.0576], ["Co", "2a", 0, 0, 0], ["In", "6h", 0.8344, 0.6688, 0.25]], "relaxed_in": "r²SCAN", "starting_structure": "a guess, made by putting other elements into a known structure and scaling its cell"}, "ground_state": {"method": "r²SCAN", "program": "dft", "energy_above_hull_meV_per_atom": 198, "magnetic_order": "antiferromagnetic"}, "notes_on_the_results": {"notes": ["In the calculated order, spins are parallel out to 4.18 Å, and opposed in 2/3 of the Co–Co pairs at 5.87 Å and in 2/3 at 7.21 Å. The real crystal's pattern can be another.", "It isn't an altermagnet, since a translation takes one spin's atoms to the other's, which makes the two spins' bands the same at every k-point. Of the orders that were searched, the best altermagnet lies 8.2 meV per Co higher.", "The remaining notes are on the crystal's structure and ground state.", "In its magnetic order, a distortion strains the crystal by up to 0.6% and shifts atoms by up to 0.02 Å, which is averaged out in the structure that is given."]}}